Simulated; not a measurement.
{"formula": "GeTe2F12", "space_group": "Pnnm", "property": "band gap", "method": {"name": "HSE06, without phonons or spin–orbit coupling, but for the values that name the coupling", "program": "dft"}, "notes": ["HSE06's band edges were sought on its k-mesh, at points where the ground state's bands lie at or near their edges, and where its own levels pointed to a narrower gap. So a place that symmetry doesn't fix is usually taken from those bands, and is only rough.", "The change that spin–orbit coupling makes to the gap is from HSE06 made self-consistent with it.", "Coordinates of k are in the reciprocal axes of the conventional cell."], "values": {"band_gap_eV": 6.66, "gap_type": "indirect", "valence_top_at": "Γ", "conduction_bottom_at": "near k = (0, 0, 0.3)", "least_direct_gap_eV": 6.7, "least_direct_gap_at": "near k = (0, 0, 0.27)", "band_gap_with_spin_orbit_eV": 6.6, "least_direct_gap_with_spin_orbit_eV": 6.63}, "structure": {"cell": {"a": 7.09, "b": 10.832, "c": 6.369}, "sites": [["Ge", "2a", 0, 0, 0], ["Te", "4g", 0.3848, 0.2944, 0], ["F", "4g", 0.1621, 0.1274, 0], ["F", "4g", 0.3828, 0.6254, 0], ["F", "8h", 0.0176, 0.69, 0.2946], ["F", "8h", 0.1395, 0.924, 0.1989]], "relaxed_in": "r²SCAN", "starting_structure": "a guess, made by putting other elements into another crystal's structure, and relaxing or resizing it with learned potentials"}, "ground_state": {"method": "r²SCAN", "program": "dft", "energy_above_hull_meV_per_atom": 0, "band_gap_eV": 5.7, "band_gap_with_spin_orbit_eV": 5.63, "magnetic_order": "none"}, "notes_on_the_results": {"notes": ["At their nearest, the two edges' k-points lie 0.30 Å⁻¹ apart."], "on_the_method": {"known_error": "In our tests on 19 halides to which it gave over 6 eV, HSE06 was 2 eV narrower than the measured gap on average."}}, "run_times": {"this_property": ["HSE06 single point with band energies, 2 runs (30 atoms): 42 s (8 k-points, bands at 3 k-points) and 65 s (18 k-points, bands at 10 k-points) on 16 vCPUs (AMD EPYC).", "HSE06+SOC single point with band energies (30 atoms, 8 k-points, bands at 3 k-points): 2.5 min on 32 vCPUs (AMD EPYC).", "Together these used 1.8 vCPU-hours."]}}